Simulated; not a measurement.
{"formula": "VCo5Ga2", "space_group": "I4/mmm", "property": "magnetic ground state among collinear orders", "method": {"name": "r²SCAN", "program": "dft", "known_error": "On metals of V to Ni other than oxides and halides in our tests, it told rightly whether a magnet has a net moment or is an antiferromagnet in 82 of 96, made strong magnets' net moments 14% too large on average, and gave moments to 13 of 22 that have no magnetic order. Its competing phases and elements may have used any of our builds. Put on one zero, their energies agreed within 0.13 meV per atom in nine of ten, but about one magnetic run in fifty ended in another state."}, "notes": ["The moments are spins alone, and a site's is that within a sphere whose radius is about 0.4 of its atom's shortest bond.", "A label such as Co1 counts that element's sites, in the structure's order.", "Moments that are too large can reverse the polarisation's sign, as they do in iron.", "r²SCAN puts the magnetic metals Cr, Fe and Co too low in energy beside many of their compounds, so one that has been made can seem unstable, most of all where that element is among its competing phases.", "In our tests r²SCAN made most magnetic metals' net moments too large, a few by over half. A weak moment can be several times too large, and even a large one may not be real."], "caution": "Some of these results are doubtful; see the notes after them.", "structure": {"cell": {"a": 4.059, "c": 11.315}, "sites": [["V", "2a", 0, 0, 0], ["Co", "2b", 0, 0, 0.5], ["Co", "8g", 0, 0.5, 0.1196], ["Ga", "4e", 0, 0, 0.2516]], "relaxed_in": "r²SCAN", "starting_structure": "a calculated one from the Alexandria database"}, "values": {"magnetic_order": "ferromagnetic", "kind_of_order_is_decided_in_this_method": true, "net_moment_μB_per_formula_unit": 7.26, "magnetisation_T": 0.91, "site_moments_μB": {"V": 0.1, "Co1": 2.17, "Co2": 1.38, "Ga": -0.03}, "spin_polarisation_at_fermi_level_percent": -24, "list_of_orders": [{"order": "parallel spins", "energy_meV_per_magnetic_atom": 0}, {"order": "spins opposed in none of the Co1–Co2 pairs at 2.44 Å, none of the Co2–Co2 pairs at 2.71 Å and all at 2.95 Å", "energy_meV_per_magnetic_atom": 62}, {"order": "spins opposed in 1/4 of the Co1–Co2 pairs at 2.44 Å, none of the Co2–Co2 pairs at 2.71 Å and none at 2.95 Å", "energy_meV_per_magnetic_atom": 65}]}, "ground_state": {"method": "r²SCAN", "program": "dft", "energy_above_hull_meV_per_atom": 76}, "notes_on_the_results": {"notes": ["By their coarse meshes of k-points, the list's energies can be several meV off.", "The polarisation is averaged over about 0.1 eV, and is negative since it favours the minority spin.", "The crystal's relaxation moved far from the starting structure.", "This is the lowest state found from 18 collinear starts. The list's distances and energies, per Co, are from rougher runs with fewer k-points, on the structure relaxed from parallel spins. With the two compared states relaxed and with the full k-points, the best other state lies 49 meV per Co higher. The list leaves out further states, from +84 up."]}}